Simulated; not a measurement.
{"material": "monolayer TiS₃ on Ti₃C₂Cl₂", "family": "contacts to monolayer semiconductors", "design": {"channel": "TiS3", "contact": "Ti3C2Cl2", "face": null}, "system": "monolayer TiS₃ on Ti₃C₂Cl₂", "channel": "TiS₃", "contact": "Ti₃C₂Cl₂", "contact_structure": "chlorine-ended MXene", "contact_face": "(0001)", "method": "One unstrained sheet on a slab of the contact, relaxed in r²SCAN+rVV10 by our DFT code, with 0.1 eV of Gaussian smearing, from a structure that the learned potential PET-MAD had chosen and relaxed. The free sheet's HSE06 band edges, with spin–orbit shifts from r²SCAN in VASP, are placed by the electrostatic potential at the sheet's innermost atoms. The values are the cells' weighted mean.", "check_against_measurements": {"summary": "Against published spectra of 18 monolayers on clean conductors (such as those of Bruix et al.), hole barriers were 0.20 eV off (root mean square, and 0.64 at worst), and the change from one channel to another 0.13 eV off, while three monolayer transistors' electron barriers (Xing et al. and Liu et al.) were 0.16 to 0.63 eV under the calculated ones. The change from one contact to another is much less sure: in those spectra it was 0.23 eV off, no better than predicting no change (0.20), and in devices, mostly of thicker flakes that were calculated as one sheet, it was 0.34 eV off against 0.42, a gain that rests on one laboratory's series, with only 5 of 14 large calculated changes measured at half their size or more. One more measured contact gave no result, as its relaxation didn't settle. A later comparison, with one spectrum each of MoSSe, WSSe, PtTe₂, phosphorene, arsenene and PbI₂ (such as that of Sakano et al.), was worse: their hole barriers were 0.38 eV off (0.73 for phosphorene), and a change of channel 0.41 eV, against 0.73 for predicting none. Beyond those, only the dichalcogenides of Mo and W, PtSe₂, InSe and GaSe were compared. The other properties, the metallic compounds and most of the other contacts weren't.", "properties": {"electron barrier": {"bar": "missed, with an error of 0.23 eV in a change of contact in spectra, against 0.20 for predicting no change, though it met the bar in devices and, over all the spectra, for a change of channel", "least_change_taken_as_resolved": "0.45 eV"}, "hole barrier": {"bar": "missed, with an error of 0.23 eV in a change of contact in spectra, against 0.20 for predicting no change, though it met the bar in devices and, over all the spectra, for a change of channel", "least_change_taken_as_resolved": "0.45 eV"}}, "failed": {"a barrier's change between two contacts, against spectra": "an error in a change of 0.23 eV, against a bar of 0.40 and 0.20 for predicting no change, though it beat that against devices"}}, "limits": "This is an ideal, clean and static contact to an undoped sheet, unlike a metal that is evaporated straight onto one. The free sheet's edges are moved rigidly, which leaves out the contact's screening of the gap and the mixing of their states. Barriers read from transistors can be far lower. Only pure Fe, Co and Ni have spin, and no charge density wave is looked for. The sheet can shift one thin slab's work function by up to about 0.3 eV.", "definitions": "The electron barrier is the sheet's conduction edge less the Fermi level, and the hole barrier the Fermi level less its valence edge. The spacing is between the two facing planes of atoms. The work of separation parts the two without letting either relax.", "free_sheet": {"structure": "ZrSe₃ type", "lattice_A": [3.401, 5.006], "ionisation_energy_eV": 5.817, "electron_affinity_eV": 4.702}, "values": {"electron_barrier_eV": 0.34, "hole_barrier_eV": 0.775, "work_function_of_slab_underside_eV": 4.534, "vacuum_level_change_on_adding_sheet_eV": 0.522, "rigid_work_of_separation_J_per_m2": 0.284, "spacing_between_outer_planes_A": 3.331}, "cells": [{"contact_thickness": "1 layer", "contact_strains": [0.0155, -0.0386], "area_A2": 85.13, "weight": 0.641, "values": {"electron_barrier_eV": 0.332, "hole_barrier_eV": 0.783, "work_function_of_slab_underside_eV": 4.461, "vacuum_level_change_on_adding_sheet_eV": 0.589, "rigid_work_of_separation_J_per_m2": 0.289, "spacing_between_outer_planes_A": 3.339}, "largest_force_eV_per_A": 0.003, "structure_from_learned_potential": {"cell_A": [[-6.802, 5.006, 0.0], [-3.401, -10.012, 0.0], [0.0, 0.0, 31.191]], "symbols": ["Ti", "Ti", "S", "S", "S", "S", "S", "S", "Ti", "Ti", "S", "S", "S", "S", "S", "S", "Ti", "Ti", "S", "S", "S", "S", "S", "S", "Ti", "Ti", "S", "S", "S", "S", "S", "S", "Ti", "Ti", "S", "S", "S", "S", "S", "S", "Cl", "Cl", "Cl", "Cl", "Cl", "Cl", "Cl", "Cl", "Cl", "Cl", "Ti", "Ti", "Ti", "Ti", "Ti", "Ti", "Ti", "Ti", "Ti", "Ti", "C", "C", "C", "C", "C", "C", "C", "C", "C", "C", "Ti", "Ti", "Ti", "Ti", "Ti", "Ti", "Ti", "Ti", "Ti", "Ti", "C", "C", "C", "C", "C", "C", "C", "C", "C", "C", "Ti", "Ti", "Ti", "Ti", "Ti", "Ti", "Ti", "Ti", "Ti", "Ti", "Cl", "Cl", "Cl", "Cl", "Cl", "Cl", "Cl", "Cl", "Cl", "Cl"], "positions_A": [[-12.806, -5.461, 22.688], [-11.104, -2.951, 20.02], [-12.786, -3.981, 18.531], [-11.109, -4.449, 24.191], [-12.814, -1.945, 18.503], [-11.105, -1.474, 24.188], [-12.804, -2.957, 21.779], [-11.102, -5.46, 20.921], [-12.806, -0.455, 22.687], [-11.112, 2.047, 20.02], [-12.809, 1.021, 18.522], [-11.109, 0.558, 24.19], [-12.822, 3.056, 18.507], [-11.105, 3.533, 24.188], [-12.807, 2.048, 21.781], [-11.105, -0.453, 20.919], [-9.404, -5.462, 22.689], [-7.708, -2.956, 20.02], [-9.396, -3.967, 18.507], [-7.707, -4.449, 24.191], [-9.412, -1.932, 18.517], [-7.704, -1.473, 24.189], [-9.404, -2.958, 21.781], [-7.705, -5.461, 20.919], [-9.405, -0.454, 22.687], [-7.707, 2.049, 20.018], [-9.401, 1.044, 18.497], [-7.708, 0.559, 24.19], [-9.425, 3.079, 18.541], [-7.704, 3.532, 24.188], [-9.406, 2.046, 21.779], [-7.704, -0.452, 20.919], [-6.005, -0.454, 22.688], [-4.303, 2.052, 20.018], [-5.989, 1.028, 18.518], [-4.307, 0.558, 24.19], [-6.02, 3.064, 18.511], [-4.302, 3.531, 24.189], [-6.003, 2.048, 21.778], [-4.305, -0.453, 20.922], [-6.147, 1.96, 15.081], [-3.091, 0.957, 15.086], [-0.03, -0.044, 15.098], [-5.46, -1.041, 15.091], [-2.401, -2.045, 15.084], [-7.844, -3.045, 15.103], [-4.781, -4.047, 15.1], [-1.719, -5.049, 15.099], [-7.172, -6.048, 15.104], [-4.109, -7.052, 15.102], [-5.567, 3.651, 13.385], [-5.907, -7.363, 13.387], [-2.846, -8.365, 13.39], [-4.886, 0.645, 13.379], [-1.825, -0.356, 13.382], [-7.266, -1.358, 13.387], [-4.205, -2.359, 13.383], [-1.145, -3.361, 13.38], [-6.587, -4.36, 13.39], [-3.525, -5.362, 13.389], [-4.316, 2.322, 12.331], [-4.656, -8.691, 12.333], [-8.397, -4.686, 12.335], [-3.636, -0.685, 12.328], [-0.575, -1.685, 12.33], [-6.017, -2.687, 12.334], [-2.956, -3.69, 12.332], [-6.698, 0.315, 12.329], [-5.336, -5.688, 12.335], [-2.276, -6.692, 12.335], [-6.126, 1.996, 11.048], [-3.065, 0.995, 11.049], [-0.004, -0.006, 11.05], [-5.447, -1.01, 11.049], [-2.386, -2.01, 11.048], [-7.827, -3.011, 11.051], [-4.766, -4.013, 11.05], [-1.706, -5.015, 11.049], [-7.146, -6.013, 11.05], [-4.086, -7.015, 11.051], [-5.555, 3.671, 9.767], [-5.895, -7.342, 9.767], [-2.834, -8.343, 9.767], [-4.875, 0.668, 9.767], [-1.814, -0.334, 9.767], [-7.256, -1.335, 9.767], [-4.195, -2.336, 9.767], [-1.134, -3.337, 9.767], [-6.575, -4.338, 9.767], [-3.514, -5.34, 9.767], [-4.308, 2.336, 8.711], [-4.648, -8.677, 8.711], [-8.389, -4.672, 8.711], [-3.628, -0.668, 8.711], [-0.567, -1.669, 8.711], [-6.008, -2.67, 8.711], [-2.948, -3.671, 8.711], [-6.689, 0.334, 8.711], [-5.328, -5.673, 8.711], [-2.267, -6.675, 8.711], [-6.122, 2.002, 7.0], [-3.061, 1.001, 7.0], [0.0, 0.0, 7.0], [-5.442, -1.001, 7.0], [-2.381, -2.002, 7.0], [-7.822, -3.004, 7.0], [-4.762, -4.005, 7.0], [-1.7, -5.006, 7.0], [-7.142, -6.007, 7.0], [-4.081, -7.008, 7.0]]}, "structure_after_dft": {"cell_A": [[-6.802, 5.006, 0.0], [-3.401, -10.012, 0.0], [0.0, 0.0, 31.191]], "symbols": ["Ti", "Ti", "S", "S", "S", "S", "S", "S", "Ti", "Ti", "S", "S", "S", "S", "S", "S", "Ti", "Ti", "S", "S", "S", "S", "S", "S", "Ti", "Ti", "S", "S", "S", "S", "S", "S", "Ti", "Ti", "S", "S", "S", "S", "S", "S", "Cl", "Cl", "Cl", "Cl", "Cl", "Cl", "Cl", "Cl", "Cl", "Cl", "Ti", "Ti", "Ti", "Ti", "Ti", "Ti", "Ti", "Ti", "Ti", "Ti", "C", "C", "C", "C", "C", "C", "C", "C", "C", "C", "Ti", "Ti", "Ti", "Ti", "Ti", "Ti", "Ti", "Ti", "Ti", "Ti", "C", "C", "C", "C", "C", "C", "C", "C", "C", "C", "Ti", "Ti", "Ti", "Ti", "Ti", "Ti", "Ti", "Ti", "Ti", "Ti", "Cl", "Cl", "Cl", "Cl", "Cl", "Cl", "Cl", "Cl", "Cl", "Cl"], "positions_A": [[-12.804, -5.458, 22.604], [-11.099, -2.948, 19.945], [-12.792, -3.981, 18.464], [-11.104, -4.44, 24.106], [-12.8, -1.944, 18.423], [-11.103, -1.469, 24.105], [-12.803, -2.952, 21.71], [-11.1, -5.458, 20.835], [-12.804, -0.452, 22.605], [-11.108, 2.046, 19.947], [-12.816, 1.023, 18.447], [-11.104, 0.566, 24.106], [-12.806, 3.06, 18.437], [-11.103, 3.537, 24.106], [-12.806, 2.052, 21.713], [-11.103, -0.451, 20.834], [-9.402, -5.459, 22.606], [-7.704, -2.954, 19.945], [-9.402, -3.964, 18.434], [-7.702, -4.441, 24.106], [-9.395, -1.927, 18.441], [-7.703, -1.468, 24.106], [-9.402, -2.955, 21.712], [-7.703, -5.459, 20.833], [-9.403, -0.451, 22.605], [-7.703, 2.048, 19.944], [-9.41, 1.046, 18.42], [-7.703, 0.567, 24.107], [-9.411, 3.082, 18.472], [-7.703, 3.536, 24.105], [-9.403, 2.048, 21.711], [-7.703, -0.451, 20.833], [-6.003, -0.45, 22.606], [-4.299, 2.054, 19.943], [-5.995, 1.03, 18.441], [-4.301, 0.566, 24.105], [-6.006, 3.068, 18.434], [-4.301, 3.536, 24.106], [-6.001, 2.052, 21.709], [-4.304, -0.452, 20.836], [-6.136, 1.972, 15.089], [-3.08, 0.971, 15.093], [-0.019, -0.034, 15.104], [-5.449, -1.028, 15.098], [-2.39, -2.035, 15.09], [-7.833, -3.033, 15.115], [-4.769, -4.033, 15.108], [-1.707, -5.038, 15.105], [-7.161, -6.036, 15.108], [-4.098, -7.04, 15.111], [-5.558, 3.661, 13.398], [-5.899, -7.352, 13.4], [-2.838, -8.354, 13.404], [-4.878, 0.656, 13.393], [-1.816, -0.345, 13.395], [-7.258, -1.346, 13.401], [-4.197, -2.347, 13.397], [-1.136, -3.35, 13.394], [-6.578, -4.349, 13.404], [-3.516, -5.35, 13.403], [-4.304, 2.338, 12.361], [-4.644, -8.675, 12.364], [-8.385, -4.67, 12.365], [-3.624, -0.668, 12.359], [-0.563, -1.668, 12.36], [-6.005, -2.671, 12.364], [-2.944, -3.673, 12.362], [-6.685, 0.332, 12.359], [-5.324, -5.672, 12.366], [-2.264, -6.675, 12.366], [-6.121, 2.001, 11.089], [-3.059, 1.001, 11.089], [0.002, 0.0, 11.09], [-5.441, -1.003, 11.089], [-2.38, -2.004, 11.089], [-7.821, -3.005, 11.092], [-4.761, -4.007, 11.091], [-1.7, -5.008, 11.09], [-7.141, -6.007, 11.091], [-4.08, -7.009, 11.092], [-5.555, 3.671, 9.817], [-5.895, -7.342, 9.817], [-2.834, -8.343, 9.817], [-4.875, 0.668, 9.817], [-1.814, -0.334, 9.817], [-7.256, -1.335, 9.817], [-4.195, -2.336, 9.817], [-1.134, -3.337, 9.817], [-6.575, -4.338, 9.817], [-3.514, -5.34, 9.817], [-4.308, 2.336, 8.783], [-4.648, -8.677, 8.783], [-8.389, -4.672, 8.783], [-3.628, -0.668, 8.783], [-0.567, -1.669, 8.783], [-6.008, -2.67, 8.783], [-2.948, -3.671, 8.783], [-6.689, 0.334, 8.783], [-5.328, -5.673, 8.783], [-2.267, -6.675, 8.783], [-6.122, 2.002, 7.072], [-3.061, 1.001, 7.072], [0.0, 0.0, 7.072], [-5.442, -1.001, 7.072], [-2.381, -2.002, 7.072], [-7.822, -3.004, 7.072], [-4.762, -4.005, 7.072], [-1.7, -5.006, 7.072], [-7.142, -6.007, 7.072], [-4.081, -7.008, 7.072]]}}, {"contact_thickness": "1 layer", "contact_strains": [0.0402, 0.0011], "area_A2": 136.2, "weight": 0.359, "values": {"electron_barrier_eV": 0.354, "hole_barrier_eV": 0.761, "work_function_of_slab_underside_eV": 4.666, "vacuum_level_change_on_adding_sheet_eV": 0.4, "rigid_work_of_separation_J_per_m2": 0.276, "spacing_between_outer_planes_A": 3.316}, "largest_force_eV_per_A": 0.006, "structure_from_learned_potential": {"cell_A": [[6.802, 5.006, 0.0], [-6.802, 15.018, 0.0], [0.0, 0.0, 31.022]], "symbols": ["Ti", "Ti", "S", "S", "S", "S", "S", "S", "Ti", "Ti", "S", "S", "S", "S", "S", "S", "Ti", "Ti", "S", "S", "S", "S", "S", "S", "Ti", "Ti", "S", "S", "S", "S", "S", "S", "Ti", "Ti", "S", "S", "S", "S", "S", "S", "Ti", "Ti", "S", "S", "S", "S", "S", "S", "Ti", "Ti", "S", "S", "S", "S", "S", "S", "Ti", "Ti", "S", "S", "S", "S", "S", "S", "Cl", "Cl", "Cl", "Cl", "Cl", "Cl", "Cl", "Cl", "Cl", "Cl", "Cl", "Cl", "Cl", "Cl", "Cl", "Ti", "Ti", "Ti", "Ti", "Ti", "Ti", "Ti", "Ti", "Ti", "Ti", "Ti", "Ti", "Ti", "Ti", "Ti", "C", "C", "C", "C", "C", "C", "C", "C", "C", "C", "C", "C", "C", "C", "C", "Ti", "Ti", "Ti", "Ti", "Ti", "Ti", "Ti", "Ti", "Ti", "Ti", "Ti", "Ti", "Ti", "Ti", "Ti", "C", "C", "C", "C", "C", "C", "C", "C", "C", "C", "C", "C", "C", "C", "C", "Ti", "Ti", "Ti", "Ti", "Ti", "Ti", "Ti", "Ti", "Ti", "Ti", "Ti", "Ti", "Ti", "Ti", "Ti", "Cl", "Cl", "Cl", "Cl", "Cl", "Cl", "Cl", "Cl", "Cl", "Cl", "Cl", "Cl", "Cl", "Cl", "Cl"], "positions_A": [[-4.662, 28.17, 22.514], [-2.965, 30.68, 19.851], [-4.685, 29.667, 18.347], [-2.963, 29.179, 24.013], [-4.65, 31.701, 18.358], [-2.964, 32.159, 24.02], [-4.664, 30.676, 21.613], [-2.966, 28.175, 20.741], [-4.668, 33.179, 22.52], [-2.969, 35.682, 19.848], [-4.68, 34.652, 18.35], [-2.97, 34.191, 24.022], [-4.657, 36.686, 18.33], [-2.971, 37.168, 24.008], [-4.671, 35.681, 21.603], [-2.965, 33.18, 20.755], [-1.269, 18.161, 22.512], [0.431, 20.664, 19.836], [-1.271, 19.632, 18.338], [0.426, 19.176, 24.017], [-1.264, 21.666, 18.313], [0.432, 22.149, 24.0], [-1.27, 20.663, 21.592], [0.436, 18.161, 20.75], [-1.267, 23.165, 22.494], [0.433, 25.671, 19.824], [-1.267, 24.657, 18.318], [0.426, 24.18, 24.0], [-1.269, 26.692, 18.325], [0.442, 27.148, 23.999], [-1.264, 25.668, 21.588], [0.435, 23.166, 20.728], [-1.262, 28.17, 22.503], [0.436, 30.68, 19.839], [-1.279, 29.671, 18.334], [0.436, 29.18, 24.004], [-1.255, 31.705, 18.352], [0.442, 32.156, 24.016], [-1.26, 30.675, 21.606], [0.436, 28.174, 20.73], [-1.263, 33.178, 22.521], [0.434, 35.685, 19.854], [-1.284, 34.657, 18.357], [0.436, 34.188, 24.021], [-1.25, 36.691, 18.345], [0.432, 37.168, 24.017], [-1.267, 35.681, 21.612], [0.436, 33.181, 20.751], [2.132, 23.166, 22.501], [3.833, 25.67, 19.826], [2.134, 24.648, 18.323], [3.825, 24.182, 24.008], [2.131, 26.683, 18.317], [3.838, 27.152, 23.996], [2.134, 25.668, 21.586], [3.836, 23.166, 20.738], [2.137, 28.17, 22.495], [3.835, 30.679, 19.829], [2.129, 29.673, 18.318], [3.832, 29.182, 23.998], [2.138, 31.707, 18.339], [3.845, 32.154, 24.007], [2.14, 30.674, 21.595], [3.836, 28.173, 20.724], [3.642, 5.351, 14.932], [1.822, 2.684, 14.924], [0.016, 0.012, 14.93], [2.279, 8.35, 14.923], [0.463, 5.682, 14.932], [-1.35, 3.015, 14.923], [0.909, 11.351, 14.93], [-0.894, 8.68, 14.924], [-2.716, 6.012, 14.932], [-0.438, 14.356, 14.926], [-2.266, 11.687, 14.93], [-4.067, 9.013, 14.925], [-1.808, 17.368, 14.925], [-3.611, 14.693, 14.929], [-5.438, 12.025, 14.927], [5.141, 4.228, 13.247], [-3.475, 16.576, 13.246], [-5.288, 13.905, 13.247], [3.781, 7.23, 13.245], [1.967, 4.562, 13.247], [0.154, 1.891, 13.245], [2.42, 10.233, 13.247], [0.606, 7.562, 13.245], [-1.208, 4.895, 13.247], [1.06, 13.235, 13.246], [-0.755, 10.566, 13.246], [-2.568, 7.895, 13.245], [-0.301, 16.241, 13.246], [-2.115, 13.57, 13.247], [-3.929, 10.9, 13.246], [3.478, 3.448, 12.229], [-5.138, 15.795, 12.228], [-0.15, 18.132, 12.229], [2.118, 6.45, 12.228], [0.303, 3.782, 12.228], [5.292, 6.117, 12.228], [0.756, 9.453, 12.229], [-1.057, 6.783, 12.228], [3.931, 9.12, 12.228], [-0.604, 12.456, 12.229], [-2.418, 9.786, 12.229], [2.57, 12.122, 12.228], [-1.964, 15.461, 12.229], [-3.779, 12.791, 12.229], [1.21, 15.126, 12.229], [3.628, 5.34, 10.965], [1.814, 2.671, 10.965], [0.0, 0.0, 10.966], [2.268, 8.344, 10.965], [0.454, 5.674, 10.965], [-1.36, 3.004, 10.965], [0.907, 11.347, 10.966], [-0.907, 8.677, 10.965], [-2.721, 6.007, 10.965], [-0.454, 14.351, 10.966], [-2.268, 11.681, 10.966], [-4.081, 9.011, 10.965], [-1.814, 17.355, 10.965], [-3.628, 14.684, 10.966], [-5.442, 12.015, 10.966], [5.139, 4.227, 9.703], [-3.477, 16.575, 9.703], [-5.29, 13.906, 9.703], [3.779, 7.231, 9.703], [1.965, 4.561, 9.703], [0.151, 1.891, 9.703], [2.418, 10.234, 9.703], [0.605, 7.565, 9.703], [-1.209, 4.895, 9.703], [1.058, 13.238, 9.703], [-0.756, 10.568, 9.703], [-2.57, 7.898, 9.703], [-0.302, 16.242, 9.703], [-2.116, 13.572, 9.703], [-3.93, 10.902, 9.703], [3.477, 3.449, 8.681], [-5.139, 15.797, 8.681], [-0.151, 18.133, 8.681], [2.116, 6.452, 8.681], [0.302, 3.782, 8.681], [5.29, 6.118, 8.681], [0.756, 9.456, 8.681], [-1.058, 6.786, 8.681], [3.93, 9.122, 8.681], [-0.605, 12.459, 8.681], [-2.418, 9.79, 8.681], [2.57, 12.126, 8.681], [-1.965, 15.463, 8.681], [-3.779, 12.793, 8.681], [1.209, 15.129, 8.681], [3.628, 5.34, 7.0], [1.814, 2.67, 7.0], [0.0, 0.0, 7.0], [2.267, 8.343, 7.0], [0.454, 5.673, 7.0], [-1.36, 3.004, 7.0], [0.907, 11.347, 7.0], [-0.907, 8.677, 7.0], [-2.721, 6.007, 7.0], [-0.454, 14.35, 7.0], [-2.267, 11.681, 7.0], [-4.081, 9.011, 7.0], [-1.814, 17.354, 7.0], [-3.628, 14.684, 7.0], [-5.442, 12.014, 7.0]]}, "structure_after_dft": {"cell_A": [[6.802, 5.006, 0.0], [-6.802, 15.018, 0.0], [0.0, 0.0, 31.022]], "symbols": ["Ti", "Ti", "S", "S", "S", "S", "S", "S", "Ti", "Ti", "S", "S", "S", "S", "S", "S", "Ti", "Ti", "S", "S", "S", "S", "S", "S", "Ti", "Ti", "S", "S", "S", "S", "S", "S", "Ti", "Ti", "S", "S", "S", "S", "S", "S", "Ti", "Ti", "S", "S", "S", "S", "S", "S", "Ti", "Ti", "S", "S", "S", "S", "S", "S", "Ti", "Ti", "S", "S", "S", "S", "S", "S", "Cl", "Cl", "Cl", "Cl", "Cl", "Cl", "Cl", "Cl", "Cl", "Cl", "Cl", "Cl", "Cl", "Cl", "Cl", "Ti", "Ti", "Ti", "Ti", "Ti", "Ti", "Ti", "Ti", "Ti", "Ti", "Ti", "Ti", "Ti", "Ti", "Ti", "C", "C", "C", "C", "C", "C", "C", "C", "C", "C", "C", "C", "C", "C", "C", "Ti", "Ti", "Ti", "Ti", "Ti", "Ti", "Ti", "Ti", "Ti", "Ti", "Ti", "Ti", "Ti", "Ti", "Ti", "C", "C", "C", "C", "C", "C", "C", "C", "C", "C", "C", "C", "C", "C", "C", "Ti", "Ti", "Ti", "Ti", "Ti", "Ti", "Ti", "Ti", "Ti", "Ti", "Ti", "Ti", "Ti", "Ti", "Ti", "Cl", "Cl", "Cl", "Cl", "Cl", "Cl", "Cl", "Cl", "Cl", "Cl", "Cl", "Cl", "Cl", "Cl", "Cl"], "positions_A": [[-4.66, 28.172, 22.438], [-2.964, 30.68, 19.787], [-4.704, 29.664, 18.288], [-2.956, 29.186, 23.933], [-4.631, 31.699, 18.294], [-2.966, 32.162, 23.948], [-4.664, 30.677, 21.556], [-2.965, 28.176, 20.66], [-4.67, 33.181, 22.447], [-2.968, 35.677, 19.784], [-4.696, 34.648, 18.28], [-2.968, 34.198, 23.948], [-4.632, 36.684, 18.266], [-2.976, 37.174, 23.929], [-4.674, 35.681, 21.541], [-2.966, 33.179, 20.68], [-1.272, 18.164, 22.435], [0.433, 20.657, 19.766], [-1.289, 19.631, 18.258], [0.424, 19.184, 23.94], [-1.238, 21.667, 18.246], [0.43, 22.154, 23.916], [-1.273, 20.663, 21.525], [0.434, 18.159, 20.672], [-1.268, 23.168, 22.408], [0.435, 25.671, 19.744], [-1.288, 24.66, 18.236], [0.424, 24.189, 23.914], [-1.245, 26.697, 18.244], [0.447, 27.152, 23.916], [-1.262, 25.671, 21.516], [0.434, 23.165, 20.641], [-1.259, 28.171, 22.422], [0.438, 30.683, 19.77], [-1.3, 29.674, 18.27], [0.442, 29.187, 23.918], [-1.235, 31.709, 18.285], [0.444, 32.158, 23.943], [-1.258, 30.677, 21.545], [0.436, 28.176, 20.644], [-1.263, 33.179, 22.448], [0.435, 35.681, 19.793], [-1.3, 34.657, 18.292], [0.442, 34.194, 23.945], [-1.228, 36.692, 18.286], [0.428, 37.172, 23.943], [-1.269, 35.682, 21.554], [0.436, 33.181, 20.675], [2.13, 23.17, 22.419], [3.834, 25.666, 19.749], [2.115, 24.647, 18.24], [3.822, 24.191, 23.926], [2.158, 26.683, 18.236], [3.84, 27.156, 23.911], [2.133, 25.67, 21.514], [3.835, 23.164, 20.656], [2.139, 28.172, 22.41], [3.838, 30.681, 19.753], [2.107, 29.674, 18.249], [3.834, 29.19, 23.911], [2.16, 31.711, 18.264], [3.85, 32.156, 23.93], [2.143, 30.678, 21.529], [3.836, 28.174, 20.636], [3.638, 5.343, 14.957], [1.818, 2.676, 14.943], [0.013, 0.005, 14.954], [2.275, 8.34, 14.943], [0.459, 5.673, 14.958], [-1.355, 3.006, 14.943], [0.906, 11.343, 14.953], [-0.898, 8.671, 14.943], [-2.72, 6.004, 14.956], [-0.44, 14.35, 14.946], [-2.27, 11.679, 14.949], [-4.069, 9.006, 14.944], [-1.812, 17.36, 14.944], [-3.614, 14.687, 14.95], [-5.443, 12.017, 14.946], [5.136, 4.221, 13.275], [-3.48, 16.569, 13.272], [-5.294, 13.899, 13.274], [3.775, 7.223, 13.273], [1.961, 4.554, 13.275], [0.148, 1.885, 13.272], [2.413, 10.224, 13.275], [0.601, 7.555, 13.273], [-1.214, 4.886, 13.275], [1.054, 13.228, 13.273], [-0.761, 10.558, 13.273], [-2.574, 7.888, 13.273], [-0.307, 16.234, 13.271], [-2.119, 13.564, 13.274], [-3.935, 10.893, 13.272], [3.47, 3.44, 12.267], [-5.146, 15.787, 12.266], [-0.158, 18.124, 12.267], [2.109, 6.441, 12.267], [0.295, 3.773, 12.267], [5.284, 6.108, 12.267], [0.748, 9.444, 12.267], [-1.066, 6.774, 12.267], [3.922, 9.112, 12.267], [-0.612, 12.448, 12.267], [-2.427, 9.777, 12.266], [2.562, 12.113, 12.267], [-1.973, 15.452, 12.266], [-3.786, 12.783, 12.267], [1.201, 15.118, 12.266], [3.625, 5.335, 11.009], [1.811, 2.666, 11.008], [-0.003, -0.004, 11.008], [2.264, 8.338, 11.008], [0.45, 5.668, 11.009], [-1.364, 2.999, 11.008], [0.904, 11.341, 11.009], [-0.91, 8.672, 11.008], [-2.724, 6.001, 11.009], [-0.457, 14.345, 11.008], [-2.271, 11.676, 11.008], [-4.085, 9.005, 11.008], [-1.817, 17.35, 11.008], [-3.631, 14.68, 11.008], [-5.445, 12.01, 11.008], [5.139, 4.227, 9.749], [-3.477, 16.575, 9.749], [-5.29, 13.906, 9.749], [3.779, 7.231, 9.749], [1.965, 4.561, 9.749], [0.151, 1.891, 9.749], [2.418, 10.234, 9.749], [0.605, 7.565, 9.749], [-1.209, 4.895, 9.749], [1.058, 13.238, 9.749], [-0.756, 10.568, 9.749], [-2.57, 7.898, 9.749], [-0.302, 16.242, 9.749], [-2.116, 13.572, 9.749], [-3.93, 10.902, 9.749], [3.477, 3.449, 8.744], [-5.139, 15.797, 8.744], [-0.151, 18.133, 8.744], [2.116, 6.452, 8.744], [0.302, 3.782, 8.744], [5.29, 6.118, 8.744], [0.756, 9.456, 8.744], [-1.058, 6.786, 8.744], [3.93, 9.122, 8.744], [-0.605, 12.459, 8.744], [-2.418, 9.79, 8.744], [2.57, 12.126, 8.744], [-1.965, 15.463, 8.744], [-3.779, 12.793, 8.744], [1.209, 15.129, 8.744], [3.628, 5.34, 7.064], [1.814, 2.67, 7.064], [0.0, 0.0, 7.064], [2.267, 8.343, 7.064], [0.454, 5.673, 7.064], [-1.36, 3.004, 7.064], [0.907, 11.347, 7.064], [-0.907, 8.677, 7.064], [-2.721, 6.007, 7.064], [-0.454, 14.35, 7.064], [-2.267, 11.681, 7.064], [-4.081, 9.011, 7.064], [-1.814, 17.354, 7.064], [-3.628, 14.684, 7.064], [-5.442, 12.014, 7.064]]}}], "notes_on_the_results": {"notes": ["in the slab's own method the sheet's conduction edge lies at −0.03 eV from the Fermi level, so with 0.1 eV of smearing electrons enter that band and hold the Fermi level there; the electron barrier uses HSE06's edge with its spin–orbit shift, which lies at +0.37 eV from that one"]}, "run_times": ["starting structure from the learned potential PET-MAD, 2 runs (110 to 169 atoms): 42 to 95 s each on 16 vCPUs (AMD EPYC).", "r²SCAN+rVV10 relaxation in our DFT code, 2 runs (110 to 169 atoms): 457 to 1,334 s each on 60 vCPUs (AMD EPYC, Intel Xeon).", "r²SCAN+rVV10 single point in our DFT code, 2 runs (110 to 169 atoms): 161 to 383 s each on 60 vCPUs (AMD EPYC).", "r²SCAN+rVV10 single points on the whole and its two parts in our DFT code, 2 runs (110 to 169 atoms): 100 to 219 s each on 60 vCPUs (AMD EPYC)."]}